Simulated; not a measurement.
{"subject": "A step of wet etching: the Si–N bond of Si(OH)F₂–NHSiH₃, attacked in water by HF with H₃PO₄, with 3 further water molecules", "context": "The cluster is a free molecule that stands for one site of silicon nitride, with no lattice to hold it. The etchant is met in hot phosphoric acid with a fluoride. Clusters and etchants are crossed systematically, so this needn't be a workable etch, and one step's rate isn't a film's etch rate.", "cluster_smiles": "O[Si:1](F)(F)[NH:2][SiH3]", "etchant_smiles": "[FH:3].OP(O)(O)=O", "numbered_atoms": "1 is the centre, 2 leaves it, and 3 or an atom like it attacks. Protons on N, O, S and halogens are free to move, so the names are of the starting forms.", "total_charge": 0, "method": {"search": "A learned potential (OrbMol-v2), with a correction for the solvent that we fitted to DFT, searched at random for the complexes, intermediates and saddles, with protons passing directly or by way of the other molecules. It kept only paths on which the named etchant breaks the named bond, though a water may bind the centre too, and which leave the cluster's other bonds whole. So an attack by another of the molecules, on another bond or on a capping group may be faster. Most of that search ran on a quicker network that we taught to copy the potential, which then refined the lowest. All structures are closed shells, so no path by way of radicals, or of the solid's own electrons and holes, was searched.", "structures_and_vibrations": "B3LYP-D4 in PySCF, in a C-PCM continuum of water with SMD's radii (but at least 2 Å for metals), then converged the lowest candidates, followed each saddle downhill to both its ends by relaxations in short steps, and gave the vibrations, by differences of its forces. Its basis is def2-SVP on H to F, and def2-TZVP on heavier atoms without the main groups' f functions, with diffuse functions on N, chalcogens and halogens. Every structure, vibration and energy here is from DFT or beyond. ", "energies": "Final energies are single points by PySCF, in the def2-TZVPD basis with density fitting, in SMD's continuum of water at 25 °C, with SMD18's radii for Br and I and at least 2 Å for each metal. Elements past Kr have def2's scalar-relativistic core potentials, and there is no other relativity, no spin–orbit coupling and no counterpoise correction. The second continuum is C-PCM, with 1.2 times the van der Waals radii (1.32 Å for H, and at least 2.4 Å for metals) and no surface tensions. The values in a vacuum are on the same structures. There most ions with two or more negative charges don't bind their last electrons, which only the basis holds in. CCSD(T) is a composite estimate of its basis limit in a vacuum, with ωB97M-V's solvation energy added: Hartree–Fock in quadruple zeta, MP2's correlation extrapolated from triple and quadruple zeta (both by PySCF), and Psi4's DLPNO-CCSD(T) less its local MP2 in triple zeta, with its normal cut-offs, but for a tight one on pairs and looser ones on triples. The bases are jun-cc-pV(n+d)Z for H, B to F and Al to Cl, cc-pwCVnZ for the d block, and aug-cc-pwCVnZ less its highest diffuse shell for the heavier p block, with core potentials from Cu on. The d block's outer cores and the heavier p block's d shells are correlated, and other cores are frozen. On 14 small reactions of ours, the local approximation was 0.014 eV (0.6% of their mean size) from canonical CCSD(T) on average, and at most 0.04 eV (3%), and bound every complex a little too weakly.", "charges_and_bond_orders": "Charges, Wiberg's bond orders (both in intrinsic atomic orbitals) and frontier levels are ωB97M-V's in SMD. Atoms are numbered by their lines in that point's own structure, and angles are in degrees.", "free_energies": "A free energy adds to each method's energy the zero-point and thermal terms of a rigid rotor and harmonic oscillator, with Grimme's free-rotor entropy for soft modes, at 1 mol/L. Each state is the lowest arrangement that was found for it, with no symmetry number or entropy of conformers, so values are for one bond. Changes of conformer and of hydrogen bonds, the moves of protons away from an intermediate's centre or within the reactants' and products' complexes, and a metal's uptake of water are all taken to be fast.", "barriers_and_rates": "The barrier is the largest rise in free energy along the path, from the separate reactants, their complex, or any intermediate that is reached before that rise's top. B3LYP-D4, with estimated thermal terms, judges which minima off the path are so reached. But where such a minimum seemed deep enough to raise the barrier, and its way in lay within about 30 kJ/mol of that top, ωB97M-V at 25 °C settles it for all methods. Every method's barrier is along the path that is lowest by ωB97M-V, which needn't be its own lowest. Rates are Eyring's, with no tunnelling or recrossing. The continuum is that of pure water at 25 °C at every temperature, which is a rough stand-in for a hot or concentrated bath, and its own entropy is counted in the energy. Bringing molecules together costs a gas's entropy here, so a barrier from the separate reactants probably grows too fast with temperature, by roughly 15 kJ/mol in 100 K, and these rates give no reliable activation energy."}, "known_errors": "These calculations missed their check against measurements, in every method. On 31 measured rates of molecules in water, ωB97M-V's barriers are 13 kJ/mol (17%) off on average, which is over a hundredfold in rate. It orders 49 of 53 clearly different pairs of molecules' rates rightly, but its differences are about as far off as the measured ones are large. Against 19 etch rates of Si, Ge and their compounds, each taken as one site's barrier, it's 27 kJ/mol (30%) off, and orders only 16 of 21 clear pairs rightly, so it doesn't predict selectivities. Its 22 activation energies are 30 kJ/mol (51%) too low on average. No molecule tested an oxidation, fluoride's attack on Si, or any bond of Si or Ge but Si–O, and nothing tested HfO₂, ZrO₂, a low-k film or any III–V compound but AlN. For Si–N bonds, ωB97M-V's barriers are 38 kJ/mol (40%) too low on average against six etch rates of silicon nitride, and they wrongly make it faster than silica in dilute HF. In our own tests, three new searches in place of the one, with an earlier and less thorough way of following them up, moved 102 barriers by 4 kJ/mol (6%) on average, 13 of them by over 10, and by at most 26. Converging and vibrating the structures again in a triple-zeta basis on every atom moved 21 smaller cases' barriers by 1.2 kJ/mol (1.4%) on average, and by at most 4. The forces leave out the grid's response. Adding it, on a finer grid, moved 34 structures' free energies by 0.3 kJ/mol on average (0.4% of a typical barrier), and by at most 3.", "separate_reactants": {"about": "The zero of every level is the cluster alone at 1 mol/L, and the etchant together with its waters at 1 mol/L, each in the continuum. That leaves out the coming together of HF and H₃PO₄ from a dilute bath, whose free energy is +3 kJ/mol by ωB97M-V at 1 mol/L, from three waters round each.", "cluster": {"centre": "Si2", "centre's_charge": 2.03, "centre's_neighbours": [{"atoms": "Si2–N5", "group": "NH(Si), which leaves", "length_ang": 1.676, "bond_order": 0.83, "charge": -1.22, "hydrogen_bonds_accepted": 0}, {"atoms": "Si2–O1", "group": "OH", "length_ang": 1.615, "bond_order": 0.79, "charge": -0.91, "hydrogen_bonds_accepted": 0, "angle_from_the_leaving_atom": 109}, {"atoms": "Si2–F3", "group": "F", "length_ang": 1.608, "bond_order": 0.63, "charge": -0.58, "hydrogen_bonds_accepted": 0, "angle_from_the_leaving_atom": 114}, {"atoms": "Si2–F4", "group": "F", "length_ang": 1.605, "bond_order": 0.64, "charge": -0.58, "hydrogen_bonds_accepted": 0, "angle_from_the_leaving_atom": 110}], "highest_filled_eV": -10.361, "lowest_empty_eV": 0.695, "imaginary_modes_counted_as_real_per_cm": ["20i"]}, "etchant_with_its_waters": {"molecules": "H₃PO₄ + HF + 3 H₂O", "highest_filled_eV": -11.449}}, "mechanism": "associative: the centre takes a new group, and the bond breaks afterwards", "lowest_path_found": [{"point": "the reactants' complex", "molecules": "Si₂H₅NOF₂ + H₃PO₄ + HF + 3 H₂O", "free_energy_at_25_C_kJ_per_mol": {"ωB97M-V": 26.3, "PBE0-D3(BJ)": 20.4, "r²SCAN-D4": 18.6, "LC-ωPBE-D3(BJ)": 23.1, "ωB97M-V in C-PCM": 30.8}, "energy_without_thermal_terms_by_ωB97M-V_kJ_per_mol": -34.0, "centre": "Si2", "centre's_charge": 2.01, "centre's_neighbours": [{"atoms": "Si2–N5", "group": "NH(Si), which leaves", "length_ang": 1.68, "bond_order": 0.83, "charge": -1.21, "hydrogen_bonds_accepted": 0}, {"atoms": "Si2–O1", "group": "OH", "length_ang": 1.609, "bond_order": 0.8, "charge": -0.92, "hydrogen_bonds_accepted": 1, "angle_from_the_leaving_atom": 114}, {"atoms": "Si2–F3", "group": "F", "length_ang": 1.604, "bond_order": 0.64, "charge": -0.58, "hydrogen_bonds_accepted": 0, "angle_from_the_leaving_atom": 114}, {"atoms": "Si2–F4", "group": "F", "length_ang": 1.615, "bond_order": 0.62, "charge": -0.58, "hydrogen_bonds_accepted": 0, "angle_from_the_leaving_atom": 109}]}, {"point": "saddle 1", "what": "Between the two ends of its descents, Si2–F7 forms.", "unstable_mode_per_cm": "152i", "that_mode_mostly_changes": ["Si2–F7"], "free_energy_at_25_C_kJ_per_mol": {"ωB97M-V": 39.8, "PBE0-D3(BJ)": 37.7, "r²SCAN-D4": 28.8, "LC-ωPBE-D3(BJ)": 38.2, "ωB97M-V in C-PCM": 51.2}, "energy_without_thermal_terms_by_ωB97M-V_kJ_per_mol": -20.8, "centre": "Si2", "centre's_charge": 1.98, "centre's_neighbours": [{"atoms": "Si2–N5", "group": "NH(Si), which leaves", "length_ang": 1.715, "bond_order": 0.76, "charge": -1.18, "hydrogen_bonds_accepted": 1}, {"atoms": "Si2–O1", "group": "OH", "length_ang": 1.626, "bond_order": 0.79, "charge": -0.9, "hydrogen_bonds_accepted": 0, "angle_from_the_leaving_atom": 123}, {"atoms": "Si2–F3", "group": "F", "length_ang": 1.608, "bond_order": 0.63, "charge": -0.58, "hydrogen_bonds_accepted": 0, "angle_from_the_leaving_atom": 114}, {"atoms": "Si2–F4", "group": "F", "length_ang": 1.627, "bond_order": 0.58, "charge": -0.6, "hydrogen_bonds_accepted": 0, "angle_from_the_leaving_atom": 100}, {"atoms": "Si2–F7", "group": "F", "length_ang": 2.347, "bond_order": 0.16, "charge": -0.62, "hydrogen_bonds_accepted": 2, "angle_from_the_leaving_atom": 82}], "other_imaginary_modes_counted_as_real_per_cm": ["34i"]}, {"point": "intermediate 1", "what": "an adduct", "molecules": "Si₂H₅NOF₃⁻ + H₄PO₄⁺ + 3 H₂O", "free_energy_at_25_C_kJ_per_mol": {"ωB97M-V": 5.0, "PBE0-D3(BJ)": 1.3, "r²SCAN-D4": -7.5, "LC-ωPBE-D3(BJ)": 1.0, "ωB97M-V in C-PCM": 9.2}, "energy_without_thermal_terms_by_ωB97M-V_kJ_per_mol": -55.6, "centre": "Si2", "centre's_charge": 1.96, "centre's_neighbours": [{"atoms": "Si2–N5", "group": "NH(Si), which leaves", "length_ang": 1.755, "bond_order": 0.69, "charge": -1.16, "hydrogen_bonds_accepted": 1}, {"atoms": "Si2–O1", "group": "OH", "length_ang": 1.674, "bond_order": 0.69, "charge": -0.87, "hydrogen_bonds_accepted": 1, "angle_from_the_leaving_atom": 123}, {"atoms": "Si2–F3", "group": "F", "length_ang": 1.699, "bond_order": 0.49, "charge": -0.64, "hydrogen_bonds_accepted": 0, "angle_from_the_leaving_atom": 91}, {"atoms": "Si2–F4", "group": "F", "length_ang": 1.637, "bond_order": 0.6, "charge": -0.6, "hydrogen_bonds_accepted": 0, "angle_from_the_leaving_atom": 120}, {"atoms": "Si2–F7", "group": "F", "length_ang": 1.737, "bond_order": 0.47, "charge": -0.62, "hydrogen_bonds_accepted": 1, "angle_from_the_leaving_atom": 90}], "imaginary_modes_counted_as_real_per_cm": ["72i"]}, {"point": "saddle 2", "what": "Between the two ends of its descents, H17 moves from O11 to N5.", "unstable_mode_per_cm": "916i", "that_mode_mostly_changes": ["N5–H17", "O11–H17"], "free_energy_at_25_C_kJ_per_mol": {"ωB97M-V": 14.3, "PBE0-D3(BJ)": 7.5, "r²SCAN-D4": -1.7, "LC-ωPBE-D3(BJ)": 9.8, "ωB97M-V in C-PCM": 26.7}, "energy_without_thermal_terms_by_ωB97M-V_kJ_per_mol": -53.5, "centre": "Si2", "centre's_charge": 1.98, "centre's_neighbours": [{"atoms": "Si2–N5", "group": "NH(Si), which leaves", "length_ang": 1.783, "bond_order": 0.64, "charge": -1.09, "hydrogen_bonds_accepted": 1}, {"atoms": "Si2–O1", "group": "OH", "length_ang": 1.671, "bond_order": 0.69, "charge": -0.85, "hydrogen_bonds_accepted": 1, "angle_from_the_leaving_atom": 121}, {"atoms": "Si2–F3", "group": "F", "length_ang": 1.707, "bond_order": 0.48, "charge": -0.61, "hydrogen_bonds_accepted": 1, "angle_from_the_leaving_atom": 89}, {"atoms": "Si2–F4", "group": "F", "length_ang": 1.629, "bond_order": 0.62, "charge": -0.59, "hydrogen_bonds_accepted": 0, "angle_from_the_leaving_atom": 119}, {"atoms": "Si2–F7", "group": "F", "length_ang": 1.714, "bond_order": 0.49, "charge": -0.62, "hydrogen_bonds_accepted": 1, "angle_from_the_leaving_atom": 91}], "other_changing_bonds": [{"atoms": "N5–H17", "length_ang": 1.334, "bond_order": 0.38}, {"atoms": "O11–H17", "length_ang": 1.18, "bond_order": 0.45}]}, {"point": "intermediate 2", "what": "an adduct", "molecules": "Si₂H₆NOF₃ + H₃PO₄ + 3 H₂O", "free_energy_at_25_C_kJ_per_mol": {"ωB97M-V": -20.6, "PBE0-D3(BJ)": -20.2, "r²SCAN-D4": -24.5, "LC-ωPBE-D3(BJ)": -21.9, "ωB97M-V in C-PCM": -15.4}, "energy_without_thermal_terms_by_ωB97M-V_kJ_per_mol": -95.0, "centre": "Si2", "centre's_charge": 2.01, "centre's_neighbours": [{"atoms": "Si2–N5", "group": "NH₂(Si), which leaves", "length_ang": 1.93, "bond_order": 0.46, "charge": -0.95, "hydrogen_bonds_accepted": 0}, {"atoms": "Si2–O1", "group": "OH", "length_ang": 1.664, "bond_order": 0.69, "charge": -0.87, "hydrogen_bonds_accepted": 1, "angle_from_the_leaving_atom": 87}, {"atoms": "Si2–F3", "group": "F", "length_ang": 1.626, "bond_order": 0.61, "charge": -0.59, "hydrogen_bonds_accepted": 0, "angle_from_the_leaving_atom": 88}, {"atoms": "Si2–F4", "group": "F", "length_ang": 1.667, "bond_order": 0.56, "charge": -0.62, "hydrogen_bonds_accepted": 0, "angle_from_the_leaving_atom": 179}, {"atoms": "Si2–F7", "group": "F", "length_ang": 1.638, "bond_order": 0.58, "charge": -0.58, "hydrogen_bonds_accepted": 1, "angle_from_the_leaving_atom": 88}]}, {"point": "held point 1", "what": "No lower saddle was found for this part, in which Si2–N5 breaks. In its place this is the structure relaxed with Si2–N5 held apart, from which DFT falls to the bonded side when it's let go.", "force_left_on_that_bond_eV_per_ang": 0.1, "free_energy_at_25_C_kJ_per_mol": {"ωB97M-V": -6.6, "PBE0-D3(BJ)": -4.1, "r²SCAN-D4": -12.8, "LC-ωPBE-D3(BJ)": -0.2, "ωB97M-V in C-PCM": -0.9}, "energy_without_thermal_terms_by_ωB97M-V_kJ_per_mol": -63.6, "centre": "Si2", "centre's_charge": 2.11, "centre's_neighbours": [{"atoms": "Si2–N5", "group": "NH₂(Si), which leaves", "length_ang": 3.417, "bond_order": 0.03, "charge": -1.03, "hydrogen_bonds_accepted": 0}, {"atoms": "Si2–O1", "group": "OH", "length_ang": 1.581, "bond_order": 0.86, "charge": -0.92, "hydrogen_bonds_accepted": 1, "angle_from_the_leaving_atom": 81}, {"atoms": "Si2–F3", "group": "F", "length_ang": 1.593, "bond_order": 0.64, "charge": -0.56, "hydrogen_bonds_accepted": 0, "angle_from_the_leaving_atom": 70}, {"atoms": "Si2–F4", "group": "F", "length_ang": 1.592, "bond_order": 0.65, "charge": -0.57, "hydrogen_bonds_accepted": 0, "angle_from_the_leaving_atom": 172}, {"atoms": "Si2–F7", "group": "F", "length_ang": 1.587, "bond_order": 0.66, "charge": -0.56, "hydrogen_bonds_accepted": 0, "angle_from_the_leaving_atom": 71}], "other_imaginary_modes_counted_as_real_per_cm": ["20i"]}, {"point": "the products' complex", "molecules": "SiH₂O₂F₃⁻ + H₃PO₄ + SiH₆N⁺ + 2 H₂O", "free_energy_at_25_C_kJ_per_mol": {"ωB97M-V": -48.0, "PBE0-D3(BJ)": -46.0, "r²SCAN-D4": -53.2, "LC-ωPBE-D3(BJ)": -48.1, "ωB97M-V in C-PCM": -43.7}, "energy_without_thermal_terms_by_ωB97M-V_kJ_per_mol": -122.3, "centre": "Si2", "centre's_charge": 2.01, "centre's_neighbours": [{"atoms": "Si2–N5", "group": "NH₃(Si), which leaves", "length_ang": 5.141, "bond_order": 0, "charge": -0.79, "hydrogen_bonds_accepted": 0}, {"atoms": "Si2–O1", "group": "OH", "length_ang": 1.67, "bond_order": 0.69, "charge": -0.88, "hydrogen_bonds_accepted": 1}, {"atoms": "Si2–F3", "group": "F", "length_ang": 1.634, "bond_order": 0.6, "charge": -0.6, "hydrogen_bonds_accepted": 0}, {"atoms": "Si2–F4", "group": "F", "length_ang": 1.696, "bond_order": 0.52, "charge": -0.65, "hydrogen_bonds_accepted": 0}, {"atoms": "Si2–F7", "group": "F", "length_ang": 1.718, "bond_order": 0.47, "charge": -0.6, "hydrogen_bonds_accepted": 1}, {"atoms": "Si2–O15", "group": "OH", "length_ang": 1.679, "bond_order": 0.67, "charge": -0.86, "hydrogen_bonds_accepted": 1}]}], "barrier": {"at_25_C_kJ_per_mol": {"ωB97M-V": 39.8, "PBE0-D3(BJ)": 37.7, "r²SCAN-D4": 28.8, "LC-ωPBE-D3(BJ)": 38.2, "ωB97M-V in C-PCM": 51.2}, "range_over_the_methods_kJ_per_mol": 22.4, "that_range_as_percent_of_ωB97M-V's_barrier": 56, "by_ωB97M-V_it_runs": "from the separate reactants to saddle 1", "its_parts_by_ωB97M-V_kJ_per_mol": {"energy_in_a_vacuum": -55.9, "the_continuum": 35.2, "zero_point_energy": 5.9, "thermal_enthalpy": -0.7, "minus_T_times_entropy": 55.4}, "the_same_rise_by_the_structures'_B3LYP-D4_kJ_per_mol": 38.4}, "rates": [{"celsius": 25, "barrier_by_ωB97M-V_kJ_per_mol": 39.8, "log10_of_the_rate_per_second_with_1_mol_per_L_of_etchant_with_its_parts_together": {"ωB97M-V": 5.8, "PBE0-D3(BJ)": 6.2, "r²SCAN-D4": 7.7, "LC-ωPBE-D3(BJ)": 6.1, "ωB97M-V in C-PCM": 3.8}}, {"celsius": 80, "barrier_by_ωB97M-V_kJ_per_mol": 50.7, "log10_of_the_rate_per_second_with_1_mol_per_L_of_etchant_with_its_parts_together": {"ωB97M-V": 5.4, "PBE0-D3(BJ)": 5.7, "r²SCAN-D4": 7.0, "LC-ωPBE-D3(BJ)": 5.6, "ωB97M-V in C-PCM": 3.7}}, {"celsius": 160, "barrier_by_ωB97M-V_kJ_per_mol": 66.7, "log10_of_the_rate_per_second_with_1_mol_per_L_of_etchant_with_its_parts_together": {"ωB97M-V": 4.9, "PBE0-D3(BJ)": 5.2, "r²SCAN-D4": 6.2, "LC-ωPBE-D3(BJ)": 5.1, "ωB97M-V in C-PCM": 3.5}}], "another_path": {"mechanism": "associative: the centre takes a new group, and the bond breaks afterwards", "points": ["the reactants' complex", {"point": "saddle 3", "what": "Between the two ends of its descents, Si2–O11 forms and H22 moves from O12 to F7.", "unstable_mode_per_cm": "131i", "that_mode_mostly_changes": ["Si2–O11"], "free_energy_at_25_C_kJ_per_mol": {"ωB97M-V": 40.3, "PBE0-D3(BJ)": 41.1, "r²SCAN-D4": 35.7, "LC-ωPBE-D3(BJ)": 40.2, "ωB97M-V in C-PCM": 50.5}, "energy_without_thermal_terms_by_ωB97M-V_kJ_per_mol": -31.0, "note": "By ωB97M-V, with the thermal terms, it lies under a neighbouring minimum, and so is no barrier from that side.", "centre": "Si2", "centre's_charge": 1.95, "centre's_neighbours": [{"atoms": "Si2–N5", "group": "NH(Si), which leaves", "length_ang": 1.696, "bond_order": 0.82, "charge": -1.2, "hydrogen_bonds_accepted": 0}, {"atoms": "Si2–O1", "group": "OH", "length_ang": 1.642, "bond_order": 0.73, "charge": -0.9, "hydrogen_bonds_accepted": 1, "angle_from_the_leaving_atom": 123}, {"atoms": "Si2–F3", "group": "F", "length_ang": 1.646, "bond_order": 0.57, "charge": -0.62, "hydrogen_bonds_accepted": 0, "angle_from_the_leaving_atom": 99}, {"atoms": "Si2–F4", "group": "F", "length_ang": 1.621, "bond_order": 0.61, "charge": -0.58, "hydrogen_bonds_accepted": 0, "angle_from_the_leaving_atom": 120}, {"atoms": "Si2–O11", "group": "O(P)", "length_ang": 2.246, "bond_order": 0.21, "charge": -0.99, "hydrogen_bonds_accepted": 0, "angle_from_the_leaving_atom": 81}], "other_changing_bonds": [{"atoms": "F7–H22", "length_ang": 1.36, "bond_order": 0.23}, {"atoms": "O12–H22", "length_ang": 1.059, "bond_order": 0.59}]}, {"point": "intermediate 3", "what": "an adduct", "molecules": "Si₂H₇PNO₅F₂⁻ + F⁻ + 2 H₃O⁺ + H₂O", "free_energy_at_25_C_kJ_per_mol": {"ωB97M-V": 41.5, "PBE0-D3(BJ)": 34.2, "r²SCAN-D4": 28.0, "LC-ωPBE-D3(BJ)": 33.2, "ωB97M-V in C-PCM": 53.3}, "energy_without_thermal_terms_by_ωB97M-V_kJ_per_mol": -37.2, "centre": "Si2", "centre's_charge": 1.93, "centre's_neighbours": [{"atoms": "Si2–N5", "group": "NH(Si), which leaves", "length_ang": 1.751, "bond_order": 0.7, "charge": -1.16, "hydrogen_bonds_accepted": 1}, {"atoms": "Si2–O1", "group": "OH", "length_ang": 1.682, "bond_order": 0.67, "charge": -0.85, "hydrogen_bonds_accepted": 1, "angle_from_the_leaving_atom": 122}, {"atoms": "Si2–F3", "group": "F", "length_ang": 1.699, "bond_order": 0.52, "charge": -0.64, "hydrogen_bonds_accepted": 0, "angle_from_the_leaving_atom": 92}, {"atoms": "Si2–F4", "group": "F", "length_ang": 1.636, "bond_order": 0.6, "charge": -0.59, "hydrogen_bonds_accepted": 0, "angle_from_the_leaving_atom": 121}, {"atoms": "Si2–O11", "group": "O(P)", "length_ang": 1.796, "bond_order": 0.47, "charge": -0.98, "hydrogen_bonds_accepted": 0, "angle_from_the_leaving_atom": 87}]}, {"point": "saddle 4", "what": "Between the two ends of its descents, H17 moves from O14 to N5.", "unstable_mode_per_cm": "761i", "that_mode_mostly_changes": ["N5–H17", "O14–H17"], "free_energy_at_25_C_kJ_per_mol": {"ωB97M-V": 42.9, "PBE0-D3(BJ)": 32.0, "r²SCAN-D4": 24.9, "LC-ωPBE-D3(BJ)": 31.8, "ωB97M-V in C-PCM": 52.5}, "energy_without_thermal_terms_by_ωB97M-V_kJ_per_mol": -31.7, "centre": "Si2", "centre's_charge": 1.95, "centre's_neighbours": [{"atoms": "Si2–N5", "group": "NH(Si), which leaves", "length_ang": 1.781, "bond_order": 0.64, "charge": -1.1, "hydrogen_bonds_accepted": 1}, {"atoms": "Si2–O1", "group": "OH", "length_ang": 1.675, "bond_order": 0.69, "charge": -0.85, "hydrogen_bonds_accepted": 1, "angle_from_the_leaving_atom": 121}, {"atoms": "Si2–F3", "group": "F", "length_ang": 1.695, "bond_order": 0.52, "charge": -0.64, "hydrogen_bonds_accepted": 0, "angle_from_the_leaving_atom": 91}, {"atoms": "Si2–F4", "group": "F", "length_ang": 1.633, "bond_order": 0.61, "charge": -0.59, "hydrogen_bonds_accepted": 0, "angle_from_the_leaving_atom": 120}, {"atoms": "Si2–O11", "group": "O(P)", "length_ang": 1.781, "bond_order": 0.48, "charge": -0.98, "hydrogen_bonds_accepted": 0, "angle_from_the_leaving_atom": 87}], "other_changing_bonds": [{"atoms": "N5–H17", "length_ang": 1.369, "bond_order": 0.36}, {"atoms": "O14–H17", "length_ang": 1.164, "bond_order": 0.47}]}, {"point": "intermediate 4", "what": "an adduct", "molecules": "Si₂H₈PNO₅F₂ + HF + 3 H₂O", "free_energy_at_25_C_kJ_per_mol": {"ωB97M-V": 1.7, "PBE0-D3(BJ)": 2.7, "r²SCAN-D4": 2.3, "LC-ωPBE-D3(BJ)": -3.1, "ωB97M-V in C-PCM": 3.8}, "energy_without_thermal_terms_by_ωB97M-V_kJ_per_mol": -69.8, "centre": "Si2", "centre's_charge": 1.96, "centre's_neighbours": [{"atoms": "Si2–N5", "group": "NH₂(Si), which leaves", "length_ang": 1.941, "bond_order": 0.45, "charge": -0.95, "hydrogen_bonds_accepted": 0}, {"atoms": "Si2–O1", "group": "OH", "length_ang": 1.65, "bond_order": 0.75, "charge": -0.91, "hydrogen_bonds_accepted": 0, "angle_from_the_leaving_atom": 88}, {"atoms": "Si2–F3", "group": "F", "length_ang": 1.633, "bond_order": 0.59, "charge": -0.59, "hydrogen_bonds_accepted": 0, "angle_from_the_leaving_atom": 87}, {"atoms": "Si2–F4", "group": "F", "length_ang": 1.675, "bond_order": 0.55, "charge": -0.62, "hydrogen_bonds_accepted": 0, "angle_from_the_leaving_atom": 177}, {"atoms": "Si2–O11", "group": "O(P)", "length_ang": 1.681, "bond_order": 0.6, "charge": -0.97, "hydrogen_bonds_accepted": 0, "angle_from_the_leaving_atom": 86}]}, {"point": "saddle 5", "what": "Between the two ends of its descents, Si2–F7 forms and H26 moves from F7 to O13.", "unstable_mode_per_cm": "53i", "that_mode_mostly_changes": ["Si2–F7"], "free_energy_at_25_C_kJ_per_mol": {"ωB97M-V": 20.7, "PBE0-D3(BJ)": 27.0, "r²SCAN-D4": 18.2, "LC-ωPBE-D3(BJ)": 19.8, "ωB97M-V in C-PCM": 28.2}, "energy_without_thermal_terms_by_ωB97M-V_kJ_per_mol": -58.1, "centre": "Si2", "centre's_charge": 1.95, "centre's_neighbours": [{"atoms": "Si2–N5", "group": "NH₂(Si), which leaves", "length_ang": 1.909, "bond_order": 0.48, "charge": -0.94, "hydrogen_bonds_accepted": 0}, {"atoms": "Si2–O1", "group": "OH", "length_ang": 1.662, "bond_order": 0.69, "charge": -0.89, "hydrogen_bonds_accepted": 1, "angle_from_the_leaving_atom": 103}, {"atoms": "Si2–F3", "group": "F", "length_ang": 1.668, "bond_order": 0.56, "charge": -0.62, "hydrogen_bonds_accepted": 0, "angle_from_the_leaving_atom": 86}, {"atoms": "Si2–F4", "group": "F", "length_ang": 1.645, "bond_order": 0.59, "charge": -0.6, "hydrogen_bonds_accepted": 0, "angle_from_the_leaving_atom": 150}, {"atoms": "Si2–F7", "group": "FH", "length_ang": 2.644, "bond_order": 0.09, "charge": -0.57, "hydrogen_bonds_accepted": 0, "angle_from_the_leaving_atom": 72}, {"atoms": "Si2–O11", "group": "O(P)", "length_ang": 1.721, "bond_order": 0.55, "charge": -0.98, "hydrogen_bonds_accepted": 0, "angle_from_the_leaving_atom": 85}], "other_changing_bonds": [{"atoms": "F7–H26", "length_ang": 1.05, "bond_order": 0.51}, {"atoms": "O13–H26", "length_ang": 1.341, "bond_order": 0.31}]}, {"point": "intermediate 5", "what": "an adduct", "molecules": "Si₂H₉PNO₅F₃ + 3 H₂O", "free_energy_at_25_C_kJ_per_mol": {"ωB97M-V": -37.9, "PBE0-D3(BJ)": -30.2, "r²SCAN-D4": -43.3, "LC-ωPBE-D3(BJ)": -39.2, "ωB97M-V in C-PCM": -36.0}, "energy_without_thermal_terms_by_ωB97M-V_kJ_per_mol": -112.3, "centre": "Si2", "centre's_charge": 1.92, "centre's_neighbours": [{"atoms": "Si2–N5", "group": "NH₂(Si), which leaves", "length_ang": 1.955, "bond_order": 0.45, "charge": -0.93, "hydrogen_bonds_accepted": 0}, {"atoms": "Si2–O1", "group": "OH", "length_ang": 1.743, "bond_order": 0.58, "charge": -0.85, "hydrogen_bonds_accepted": 1, "angle_from_the_leaving_atom": 175}, {"atoms": "Si2–F3", "group": "F", "length_ang": 1.683, "bond_order": 0.53, "charge": -0.64, "hydrogen_bonds_accepted": 0, "angle_from_the_leaving_atom": 89}, {"atoms": "Si2–F4", "group": "F", "length_ang": 1.707, "bond_order": 0.49, "charge": -0.62, "hydrogen_bonds_accepted": 1, "angle_from_the_leaving_atom": 87}, {"atoms": "Si2–F7", "group": "F", "length_ang": 1.69, "bond_order": 0.5, "charge": -0.63, "hydrogen_bonds_accepted": 0, "angle_from_the_leaving_atom": 89}, {"atoms": "Si2–O11", "group": "O(P)", "length_ang": 1.843, "bond_order": 0.45, "charge": -0.98, "hydrogen_bonds_accepted": 0, "angle_from_the_leaving_atom": 84}], "imaginary_modes_counted_as_real_per_cm": ["5i"]}, {"point": "saddle 6", "what": "Between the two ends of its descents, Si2–O11 breaks.", "unstable_mode_per_cm": "72i", "that_mode_mostly_changes": ["Si2–O11"], "free_energy_at_25_C_kJ_per_mol": {"ωB97M-V": -1.0, "PBE0-D3(BJ)": 7.2, "r²SCAN-D4": -3.6, "LC-ωPBE-D3(BJ)": 2.6, "ωB97M-V in C-PCM": 2.0}, "energy_without_thermal_terms_by_ωB97M-V_kJ_per_mol": -79.4, "centre": "Si2", "centre's_charge": 1.98, "centre's_neighbours": [{"atoms": "Si2–N5", "group": "NH₂(Si), which leaves", "length_ang": 1.892, "bond_order": 0.51, "charge": -0.94, "hydrogen_bonds_accepted": 0}, {"atoms": "Si2–O1", "group": "OH", "length_ang": 1.671, "bond_order": 0.71, "charge": -0.86, "hydrogen_bonds_accepted": 1, "angle_from_the_leaving_atom": 148}, {"atoms": "Si2–F3", "group": "F", "length_ang": 1.625, "bond_order": 0.6, "charge": -0.6, "hydrogen_bonds_accepted": 0, "angle_from_the_leaving_atom": 102}, {"atoms": "Si2–F4", "group": "F", "length_ang": 1.688, "bond_order": 0.51, "charge": -0.61, "hydrogen_bonds_accepted": 1, "angle_from_the_leaving_atom": 86}, {"atoms": "Si2–F7", "group": "F", "length_ang": 1.677, "bond_order": 0.53, "charge": -0.61, "hydrogen_bonds_accepted": 0, "angle_from_the_leaving_atom": 86}, {"atoms": "Si2–O11", "group": "O(P)", "length_ang": 2.768, "bond_order": 0.08, "charge": -1.06, "hydrogen_bonds_accepted": 1, "angle_from_the_leaving_atom": 69}]}, "intermediate 2", "held point 1", "the products' complex"], "barrier_at_25_C_kJ_per_mol": {"ωB97M-V": 43.7, "PBE0-D3(BJ)": 42.2, "r²SCAN-D4": 40.5, "LC-ωPBE-D3(BJ)": 49.6, "ωB97M-V in C-PCM": 53.3}}, "other_minima": [{"point": "intermediate 6", "what": "an adduct", "molecules": "Si₂H₉PNO₅F₃ + 3 H₂O", "free_energy_at_25_C_kJ_per_mol": {"ωB97M-V": -44.6, "PBE0-D3(BJ)": -35.0, "r²SCAN-D4": -44.0, "LC-ωPBE-D3(BJ)": -47.0, "ωB97M-V in C-PCM": -38.0}, "energy_without_thermal_terms_by_ωB97M-V_kJ_per_mol": -126.9, "centre": "Si2", "centre's_charge": 1.94, "centre's_neighbours": [{"atoms": "Si2–N5", "group": "NH₂(Si), which leaves", "length_ang": 1.94, "bond_order": 0.45, "charge": -0.94, "hydrogen_bonds_accepted": 0}, {"atoms": "Si2–O1", "group": "OH₂", "length_ang": 1.818, "bond_order": 0.46, "charge": -0.72, "hydrogen_bonds_accepted": 0, "angle_from_the_leaving_atom": 88}, {"atoms": "Si2–F3", "group": "F", "length_ang": 1.67, "bond_order": 0.54, "charge": -0.63, "hydrogen_bonds_accepted": 0, "angle_from_the_leaving_atom": 89}, {"atoms": "Si2–F4", "group": "F", "length_ang": 1.696, "bond_order": 0.51, "charge": -0.6, "hydrogen_bonds_accepted": 1, "angle_from_the_leaving_atom": 89}, {"atoms": "Si2–F7", "group": "F", "length_ang": 1.697, "bond_order": 0.52, "charge": -0.6, "hydrogen_bonds_accepted": 1, "angle_from_the_leaving_atom": 179}, {"atoms": "Si2–O8", "group": "O(P)", "length_ang": 1.759, "bond_order": 0.51, "charge": -0.98, "hydrogen_bonds_accepted": 0, "angle_from_the_leaving_atom": 88}]}], "ways_into_side_wells": [{"from": "intermediate 2", "to": "intermediate 6", "point": "saddle 7", "what": "Between the two ends of its descents, Si2–O11 forms, H25 moves from O13 to O1 and H28 moves from O12 to O13.", "unstable_mode_per_cm": "68i", "that_mode_mostly_changes": ["Si2–O11"], "free_energy_at_25_C_kJ_per_mol": {"ωB97M-V": 6.9, "PBE0-D3(BJ)": 14.5, "r²SCAN-D4": 3.7, "LC-ωPBE-D3(BJ)": 10.4, "ωB97M-V in C-PCM": 13.2}, "energy_without_thermal_terms_by_ωB97M-V_kJ_per_mol": -70.3, "centre": "Si2", "centre's_charge": 1.97, "centre's_neighbours": [{"atoms": "Si2–N5", "group": "NH₂(Si), which leaves", "length_ang": 1.906, "bond_order": 0.5, "charge": -0.94, "hydrogen_bonds_accepted": 0}, {"atoms": "Si2–O1", "group": "OH", "length_ang": 1.661, "bond_order": 0.73, "charge": -0.88, "hydrogen_bonds_accepted": 1, "angle_from_the_leaving_atom": 153}, {"atoms": "Si2–F3", "group": "F", "length_ang": 1.629, "bond_order": 0.59, "charge": -0.6, "hydrogen_bonds_accepted": 0, "angle_from_the_leaving_atom": 99}, {"atoms": "Si2–F4", "group": "F", "length_ang": 1.664, "bond_order": 0.55, "charge": -0.63, "hydrogen_bonds_accepted": 0, "angle_from_the_leaving_atom": 86}, {"atoms": "Si2–F7", "group": "F", "length_ang": 1.699, "bond_order": 0.5, "charge": -0.6, "hydrogen_bonds_accepted": 1, "angle_from_the_leaving_atom": 85}, {"atoms": "Si2–O11", "group": "O(P)", "length_ang": 2.738, "bond_order": 0.08, "charge": -1.04, "hydrogen_bonds_accepted": 0, "angle_from_the_leaving_atom": 69}], "other_changing_bonds": [{"atoms": "O12–H28", "length_ang": 1.04, "bond_order": 0.62}, {"atoms": "O13–H28", "length_ang": 1.495, "bond_order": 0.21}]}, {"from": "the reactants' complex", "to": "an adduct", "point": "saddle 8", "what": "Between the two ends of its descents, Si2–O13 forms.", "unstable_mode_per_cm": "127i", "that_mode_mostly_changes": ["Si2–O13"], "free_energy_at_25_C_kJ_per_mol": {"ωB97M-V": 41.7, "PBE0-D3(BJ)": 42.1, "r²SCAN-D4": 37.1, "LC-ωPBE-D3(BJ)": 43.0, "ωB97M-V in C-PCM": 44.6}, "energy_without_thermal_terms_by_ωB97M-V_kJ_per_mol": -23.6, "centre": "Si2", "centre's_charge": 1.97, "centre's_neighbours": [{"atoms": "Si2–N5", "group": "NH(Si), which leaves", "length_ang": 1.719, "bond_order": 0.76, "charge": -1.18, "hydrogen_bonds_accepted": 1}, {"atoms": "Si2–O1", "group": "OH", "length_ang": 1.631, "bond_order": 0.76, "charge": -0.87, "hydrogen_bonds_accepted": 1, "angle_from_the_leaving_atom": 123}, {"atoms": "Si2–F3", "group": "F", "length_ang": 1.635, "bond_order": 0.57, "charge": -0.6, "hydrogen_bonds_accepted": 0, "angle_from_the_leaving_atom": 99}, {"atoms": "Si2–F4", "group": "F", "length_ang": 1.608, "bond_order": 0.63, "charge": -0.58, "hydrogen_bonds_accepted": 0, "angle_from_the_leaving_atom": 117}, {"atoms": "Si2–O13", "group": "OH₂", "length_ang": 2.329, "bond_order": 0.2, "charge": -0.74, "hydrogen_bonds_accepted": 0, "angle_from_the_leaving_atom": 80}], "other_imaginary_modes_counted_as_real_per_cm": ["46i"]}, {"from": "an adduct", "to": "an adduct", "point": "saddle 9", "what": "Between the two ends of its descents, H29 moves from O10 to N5.", "unstable_mode_per_cm": "974i", "that_mode_mostly_changes": ["N5–H29", "O10–H29"], "free_energy_at_25_C_kJ_per_mol": {"ωB97M-V": 52.1, "PBE0-D3(BJ)": 44.8, "r²SCAN-D4": 34.8, "LC-ωPBE-D3(BJ)": 45.6, "ωB97M-V in C-PCM": 63.6}, "energy_without_thermal_terms_by_ωB97M-V_kJ_per_mol": -10.9, "centre": "Si2", "centre's_charge": 1.95, "centre's_neighbours": [{"atoms": "Si2–N5", "group": "NH(Si), which leaves", "length_ang": 1.792, "bond_order": 0.62, "charge": -1.08, "hydrogen_bonds_accepted": 1}, {"atoms": "Si2–O1", "group": "OH", "length_ang": 1.635, "bond_order": 0.78, "charge": -0.92, "hydrogen_bonds_accepted": 0, "angle_from_the_leaving_atom": 119}, {"atoms": "Si2–F3", "group": "F", "length_ang": 1.68, "bond_order": 0.52, "charge": -0.62, "hydrogen_bonds_accepted": 0, "angle_from_the_leaving_atom": 91}, {"atoms": "Si2–F4", "group": "F", "length_ang": 1.629, "bond_order": 0.61, "charge": -0.59, "hydrogen_bonds_accepted": 0, "angle_from_the_leaving_atom": 121}, {"atoms": "Si2–O13", "group": "OH₂", "length_ang": 1.886, "bond_order": 0.42, "charge": -0.72, "hydrogen_bonds_accepted": 0, "angle_from_the_leaving_atom": 86}], "other_changing_bonds": [{"atoms": "N5–H29", "length_ang": 1.307, "bond_order": 0.4}, {"atoms": "O10–H29", "length_ang": 1.207, "bond_order": 0.42}]}, {"from": "an adduct", "to": "an adduct", "point": "saddle 10", "what": "Between the two ends of its descents, H23 moves from O15 to O10.", "unstable_mode_per_cm": "512i", "that_mode_mostly_changes": ["O15–H23", "O10–H23"], "free_energy_at_25_C_kJ_per_mol": {"ωB97M-V": 25.4, "PBE0-D3(BJ)": 24.1, "r²SCAN-D4": 14.0, "LC-ωPBE-D3(BJ)": 23.1, "ωB97M-V in C-PCM": 32.4}, "energy_without_thermal_terms_by_ωB97M-V_kJ_per_mol": -45.3, "centre": "Si2", "centre's_charge": 1.96, "centre's_neighbours": [{"atoms": "Si2–N5", "group": "NH₂(Si), which leaves", "length_ang": 1.963, "bond_order": 0.45, "charge": -0.93, "hydrogen_bonds_accepted": 0}, {"atoms": "Si2–O1", "group": "OH", "length_ang": 1.638, "bond_order": 0.76, "charge": -0.92, "hydrogen_bonds_accepted": 0, "angle_from_the_leaving_atom": 87}, {"atoms": "Si2–F3", "group": "F", "length_ang": 1.639, "bond_order": 0.57, "charge": -0.59, "hydrogen_bonds_accepted": 1, "angle_from_the_leaving_atom": 86}, {"atoms": "Si2–F4", "group": "F", "length_ang": 1.63, "bond_order": 0.6, "charge": -0.59, "hydrogen_bonds_accepted": 0, "angle_from_the_leaving_atom": 87}, {"atoms": "Si2–O15", "group": "OH", "length_ang": 1.749, "bond_order": 0.57, "charge": -0.81, "hydrogen_bonds_accepted": 1, "angle_from_the_leaving_atom": 175}], "other_changing_bonds": [{"atoms": "O10–H23", "length_ang": 1.152, "bond_order": 0.47}, {"atoms": "O15–H23", "length_ang": 1.277, "bond_order": 0.35}]}], "net_reaction": {"about": "That bond's reaction with the neutral reagent, between separate molecules in the continuum with no explicit water, each at 1 mol/L but for water, which is pure. Against eight measured equilibria, ωB97M-V's net reactions are 28 kJ/mol (109%) too favourable for the four in which HF replaces a borate's OH, and 6 (47%) off on average for the rest. Against the NBS tables (Wagman et al., J. Phys. Chem. Ref. Data 11, Suppl. 2, 1982), ωB97M-V in SMD hydrates a lone HF 14 kJ/mol (43%) too weakly, and a water 4 kJ/mol (16%) too strongly, which by itself makes the side with HF too high.", "smiles": "F + O[Si](F)(F)N[SiH3] >> N[SiH3] + O[Si](F)(F)F", "free_energy_at_25_C_kJ_per_mol": {"ωB97M-V": -52.2, "PBE0-D3(BJ)": -49.2, "r²SCAN-D4": -58.7, "LC-ωPBE-D3(BJ)": -46.4, "CCSD(T)": -54.6, "ωB97M-V in C-PCM": -54.2}, "energy_without_thermal_terms_by_ωB97M-V_kJ_per_mol": -46.9}, "other_saddles_or_held_points": {"about": "These are the structures' own B3LYP-D4 energies, with no thermal terms, above the reactants' complex. None is on the paths above.", "list": [{"between": ["intermediate 6", "intermediate 5"], "is_a_saddle": true, "energy_kJ_per_mol": -57.2, "changing_bonds_ang": ["O–H 1.21", "O–H 1.22"]}, {"between": ["intermediate 4", "an adduct"], "is_a_saddle": true, "energy_kJ_per_mol": 2.5, "changing_bonds_ang": ["Si–O 3.00"]}, {"between": ["an adduct", "an adduct"], "is_a_saddle": true, "energy_kJ_per_mol": 13.7, "changing_bonds_ang": ["Si–O 2.87", "F–H 1.01", "O–H 1.42"]}]}, "starts_in_the_search": 9047, "series": ["Si–NHSiH₃, with OH or F on the centre, in which what changes is the number of F groups on the centre", "Si(OH)F₂–NHSiH₃ with each etchant"], "structures_ang": {"the separate cluster": ["O -0.870 -0.679 1.599", "Si -1.295 -0.298 0.088", "F -2.300 0.957 0.136", "F -2.203 -1.433 -0.591", "N 0.084 -0.042 -0.831", "Si 1.683 0.453 -0.330", "H -1.481 -0.571 2.345", "H -0.021 -0.196 -1.838", "H 2.556 -0.709 -0.029", "H 2.287 1.232 -1.436", "H 1.558 1.286 0.887"], "the reactants' complex": ["O 1.584 -0.306 0.703", "Si 1.466 -1.910 0.732", "F 2.664 -2.434 1.661", "F 0.165 -2.382 1.564", "N 1.428 -2.630 -0.786", "Si 1.700 -1.969 -2.379", "F -1.137 4.305 -0.216", "O -1.838 0.579 0.928", "P -1.547 0.811 -0.601", "O -2.388 -0.268 -1.346", "O -0.082 0.822 -0.893", "O -2.271 2.124 -1.072", "O 0.527 3.842 1.426", "O -2.076 -2.710 -0.569", "O 0.172 1.360 2.432", "H 0.865 0.754 2.089", "H -1.575 -2.728 0.264", "H 0.424 -1.712 -3.092", "H 2.448 -0.702 -2.231", "H 2.488 -2.944 -3.170", "H -1.527 -3.209 -1.196", "H -1.838 2.971 -0.768", "H -2.240 -1.234 -1.049", "H 1.147 -3.615 -0.787", "H 0.421 2.933 1.819", "H -0.397 4.089 0.502", "H -1.112 0.882 1.559", "H 1.411 3.856 1.024", "H 0.971 0.183 0.058", "H 0.146 1.240 3.394"], "saddle 1": ["O 3.374 -1.563 1.412", "Si 2.200 -0.444 1.516", "F 2.618 1.010 0.971", "F 2.245 -0.145 3.115", "N 0.538 -0.820 1.320", "Si -0.581 -1.205 2.629", "F 2.222 -0.848 -0.796", "O -1.644 -0.275 -1.454", "P -1.241 1.224 -1.273", "O -0.715 1.400 0.204", "O -2.551 2.061 -1.341", "O -0.267 1.711 -2.298", "O 0.188 -1.923 -2.116", "O 2.174 1.120 -2.178", "O -4.334 1.611 0.467", "H 3.546 -1.881 0.511", "H 0.346 -1.358 0.473", "H -0.101 -2.328 3.470", "H -0.765 -0.005 3.474", "H -1.859 -1.578 1.982", "H 2.236 0.261 -1.542", "H -0.900 -0.930 -1.743", "H -0.213 0.621 0.592", "H -3.249 1.875 -0.619", "H 0.366 -1.903 -3.070", "H 1.015 -1.594 -1.684", "H 2.666 1.848 -1.759", "H 1.171 1.398 -2.225", "H -4.073 2.001 1.318", "H -4.412 0.660 0.645"], "intermediate 1": ["O 0.513 2.106 -1.231", "Si 0.266 2.455 0.388", "F -1.297 2.996 0.000", "F 0.673 3.954 0.906", "N -0.399 1.290 1.519", "Si -2.020 1.434 2.188", "F 1.875 1.925 0.773", "O -0.563 -3.214 -0.896", "P -0.441 -1.674 -0.908", "O -1.592 -1.193 -1.798", "O -0.558 -1.206 0.568", "O 0.899 -1.188 -1.505", "O 1.190 -4.561 0.366", "O 2.742 -0.529 0.066", "O -1.499 1.110 -2.681", "H -0.767 1.553 -2.169", "H -0.463 -0.209 0.816", "H -2.317 2.787 2.716", "H -3.030 1.063 1.174", "H -2.091 0.465 3.311", "H 3.598 -0.455 -0.386", "H 0.151 -3.743 -0.370", "H -1.570 -0.182 -2.178", "H 0.289 0.974 2.208", "H 1.072 -4.499 1.328", "H 2.080 -4.208 0.200", "H 2.522 0.380 0.371", "H 1.680 -0.933 -0.855", "H 1.365 1.703 -1.453", "H -2.308 1.600 -2.466"], "saddle 2": ["O -0.372 1.576 -1.354", "Si -0.230 1.954 0.268", "F -1.864 1.514 0.492", "F -0.574 3.462 0.778", "N 0.247 0.718 1.462", "Si -0.835 0.297 2.822", "F 1.409 2.409 0.060", "O 1.723 -3.403 -0.803", "P 0.957 -2.013 -0.957", "O -0.177 -2.280 -1.898", "O 0.589 -1.552 0.456", "O 1.942 -0.980 -1.610", "O -3.569 -0.438 -0.439", "O 3.384 0.508 -0.072", "O -1.797 -0.393 -2.303", "H -1.273 0.416 -1.990", "H 0.434 -0.446 0.839", "H -1.438 1.510 3.415", "H -1.878 -0.629 2.339", "H 0.022 -0.379 3.822", "H 4.203 0.807 -0.496", "H 2.461 -3.394 -0.169", "H -1.151 -1.197 -2.165", "H 1.197 0.895 1.804", "H -3.090 0.222 0.101", "H -3.561 -1.253 0.087", "H 2.819 1.305 0.001", "H 2.540 -0.433 -0.992", "H 0.434 1.693 -1.880", "H -2.551 -0.496 -1.618"], "intermediate 2": ["O -0.728 -0.364 2.251", "Si 0.460 -1.526 2.324", "F 0.164 -3.100 2.609", "F 0.780 -1.245 3.936", "N 0.103 -1.863 0.458", "Si -1.608 -2.223 -0.033", "F 2.000 -1.162 1.905", "O 0.779 0.516 -0.948", "P 0.297 1.855 -0.491", "O -0.238 2.804 -1.600", "O 1.413 2.730 0.171", "O -0.906 1.717 0.528", "O -0.189 -0.431 -3.357", "O 2.996 1.522 1.820", "O -1.831 1.712 -3.274", "H -0.941 0.067 3.095", "H 0.720 -2.626 0.151", "H -1.536 -3.070 -1.242", "H -2.268 -2.933 1.078", "H -2.252 -0.931 -0.325", "H -0.850 0.943 1.151", "H 0.421 -1.028 -0.084", "H -0.905 2.396 -2.274", "H 2.024 2.249 0.830", "H -0.571 -1.315 -3.251", "H 0.189 -0.196 -2.477", "H 2.742 0.584 1.889", "H 2.913 1.873 2.721", "H -1.851 2.178 -4.125", "H -1.328 0.870 -3.437"], "held point 1": ["O 0.529 0.656 1.929", "Si -0.434 1.848 2.319", "F -1.975 1.598 2.001", "F -0.370 2.025 3.900", "N -0.948 1.794 -1.059", "Si 0.529 2.435 -1.664", "F -0.058 3.271 1.725", "O 0.565 -2.885 0.346", "P 0.399 -1.722 -0.701", "O 0.969 -2.334 -2.010", "O 1.071 -0.451 -0.286", "O -1.139 -1.532 -0.964", "O -2.532 -1.315 1.199", "O 2.238 -0.801 -3.627", "O -0.263 -1.981 2.682", "H -1.869 -1.587 1.873", "H -1.078 0.787 -0.995", "H 0.262 3.848 -2.034", "H 1.055 1.740 -2.877", "H 1.617 2.407 -0.657", "H 1.939 0.118 -3.509", "H 0.283 -2.634 1.280", "H 1.482 -1.705 -2.636", "H -1.817 2.251 -1.327", "H -2.719 -0.382 1.396", "H -1.719 -1.417 -0.127", "H 0.150 -1.095 2.724", "H 3.189 -0.780 -3.430", "H 0.719 0.260 1.000", "H -0.076 -2.417 3.528"], "the products' complex": ["O 3.073 -1.949 0.171", "Si 2.525 -0.682 1.111", "F 2.403 -0.876 2.728", "F 4.087 -0.045 1.298", "N -1.986 1.782 1.152", "Si -1.680 0.667 2.572", "F 0.934 -1.309 0.955", "O 0.326 -0.434 -2.917", "P -0.735 0.002 -1.858", "O -2.016 0.419 -2.473", "O -0.124 1.186 -1.008", "O -0.948 -1.207 -0.863", "O 1.931 -2.314 -2.296", "O -3.984 0.924 -0.588", "O 1.977 0.746 0.418", "H 4.033 -1.957 0.036", "H -1.219 1.742 0.451", "H -2.709 1.015 3.569", "H -1.837 -0.697 2.045", "H -0.313 0.962 3.036", "H 2.671 -2.366 -2.922", "H 0.995 -1.175 -2.650", "H -3.360 0.758 -1.335", "H 0.729 0.999 -0.481", "H -0.240 -1.317 -0.176", "H 2.348 -2.201 -1.406", "H -2.849 1.517 0.599", "H -4.590 1.610 -0.906", "H 2.651 1.434 0.310", "H -2.090 2.767 1.427"], "saddle 3": ["O 1.375 -0.703 1.424", "Si 0.766 -2.010 0.640", "F 1.576 -3.189 1.455", "F -0.697 -2.421 1.206", "N 1.211 -2.414 -0.945", "Si 0.873 -1.699 -2.492", "F -1.504 3.254 -0.608", "O -2.434 0.187 0.991", "P -1.904 -0.106 -0.456", "O -2.862 -1.219 -1.041", "O -0.457 -0.482 -0.462", "O -2.248 1.086 -1.380", "O 0.223 2.877 1.010", "O 2.107 1.439 -0.128", "O -0.505 0.894 2.598", "H 0.212 0.245 2.391", "H 3.027 1.739 -0.050", "H -0.537 -1.818 -2.928", "H 1.303 -0.284 -2.606", "H 1.698 -2.487 -3.450", "H 1.969 1.255 -1.072", "H -1.928 2.042 -1.056", "H -2.739 -2.107 -0.661", "H 1.860 -3.202 -0.987", "H -0.104 2.215 1.691", "H 0.975 2.407 0.532", "H -1.734 0.451 1.671", "H -0.562 3.054 0.290", "H 1.636 0.065 0.859", "H -0.599 0.932 3.563"], "intermediate 3": ["O 0.044 -1.819 1.582", "Si 0.281 -2.030 -0.070", "F 1.276 -3.378 0.216", "F -0.799 -2.980 -0.849", "N 1.551 -1.202 -0.946", "Si 1.237 -0.178 -2.343", "F 0.780 1.964 1.662", "O -2.738 0.230 0.960", "P -2.168 -0.004 -0.404", "O -3.157 -0.966 -1.183", "O -0.753 -0.597 -0.390", "O -2.105 1.286 -1.288", "O -0.589 3.123 -0.321", "O 2.543 0.615 0.802", "O -0.844 0.325 2.651", "H -0.205 1.043 2.308", "H 2.165 -0.104 0.171", "H 0.112 -0.670 -3.172", "H 0.977 1.218 -1.932", "H 2.478 -0.209 -3.158", "H 2.983 0.153 1.538", "H -1.509 2.033 -0.914", "H -2.872 -1.221 -2.078", "H 2.377 -1.791 -1.076", "H -0.074 2.730 0.426", "H -1.109 3.841 0.073", "H -1.681 0.377 2.053", "H 1.727 1.235 1.206", "H 0.503 -2.465 2.141", "H -0.431 -0.557 2.336"], "saddle 4": ["O 0.016 -1.842 1.589", "Si 0.275 -2.010 -0.058", "F 1.284 -3.349 0.194", "F -0.750 -2.936 -0.929", "N 1.590 -1.130 -0.875", "Si 1.260 -0.189 -2.356", "F 0.691 1.982 1.713", "O -2.744 0.227 0.970", "P -2.163 0.007 -0.390", "O -3.134 -0.961 -1.182", "O -0.740 -0.580 -0.369", "O -2.094 1.299 -1.269", "O -0.580 3.121 -0.295", "O 2.498 0.603 0.732", "O -0.840 0.340 2.678", "H -0.193 1.076 2.307", "H 2.063 -0.211 0.023", "H 0.164 -0.793 -3.143", "H 0.943 1.205 -1.996", "H 2.516 -0.228 -3.142", "H 2.966 0.160 1.461", "H -1.497 2.048 -0.890", "H -2.845 -1.203 -2.080", "H 2.404 -1.739 -1.005", "H -0.097 2.725 0.478", "H -1.098 3.855 0.071", "H -1.678 0.384 2.094", "H 1.749 1.178 1.150", "H 0.469 -2.498 2.141", "H -0.436 -0.539 2.376"], "intermediate 4": ["O -0.822 2.421 -0.677", "Si -1.610 0.991 -0.443", "F -3.174 0.954 0.027", "F -2.059 0.814 -2.047", "N -1.149 1.126 1.438", "Si -1.360 -0.357 2.457", "F -3.680 -2.569 -0.826", "O -1.351 -2.640 -1.615", "P -0.286 -1.640 -1.330", "O 0.271 -1.036 -2.654", "O -0.772 -0.466 -0.412", "O 0.884 -2.294 -0.522", "O 1.729 1.474 1.738", "O 2.668 -0.523 0.159", "O 2.214 0.597 -2.306", "H -0.825 2.748 -1.589", "H -0.148 1.396 1.504", "H -1.610 0.106 3.839", "H -2.511 -1.125 1.948", "H -0.103 -1.122 2.381", "H 3.530 -0.834 0.475", "H -2.741 -2.579 -1.132", "H 1.054 -0.372 -2.564", "H -1.664 1.917 1.842", "H 1.983 1.428 2.674", "H 2.363 0.170 0.800", "H 2.551 0.256 -1.442", "H 1.602 -1.647 -0.209", "H 2.077 2.326 1.426", "H 2.940 0.478 -2.938"], "saddle 5": ["O 1.400 -0.731 1.887", "Si 0.296 0.405 1.385", "F 0.271 1.403 2.722", "F 1.129 1.560 0.561", "N -1.351 -0.288 2.056", "Si -1.950 -1.886 1.419", "F -1.627 2.052 0.626", "O 0.579 -2.167 -1.657", "P 0.183 -0.658 -1.571", "O 1.506 0.115 -1.938", "O -0.160 -0.376 -0.079", "O -0.963 -0.332 -2.462", "O -1.529 2.248 -1.754", "O 2.054 -2.882 0.328", "O 1.161 2.740 -2.207", "H 1.840 -0.579 2.736", "H 1.410 1.109 -2.038", "H -2.905 -2.367 2.442", "H -2.641 -1.645 0.143", "H -0.806 -2.804 1.310", "H 1.899 -2.131 0.953", "H 2.999 -2.849 0.112", "H 1.602 3.235 -1.497", "H -1.300 -0.306 3.082", "H -1.492 1.317 -2.094", "H -1.593 2.142 -0.419", "H 1.194 -2.491 -0.903", "H -0.627 2.593 -1.955", "H -2.054 0.438 1.849", "H 1.475 3.136 -3.036"], "intermediate 5": ["O -0.853 -0.600 -1.692", "Si -0.133 0.834 -1.010", "F -0.724 1.878 -2.190", "F 1.284 0.555 -1.922", "N 0.795 2.353 -0.202", "Si -0.011 3.201 1.178", "F -1.461 1.150 -0.013", "O 0.427 -2.174 1.869", "P 1.008 -1.577 0.566", "O 0.523 -2.371 -0.679", "O 0.609 -0.117 0.384", "O 2.541 -1.737 0.747", "O -2.099 -2.072 2.015", "O -3.186 -1.457 -0.449", "O 3.733 -0.321 -1.034", "H -2.497 -1.840 1.139", "H 1.723 2.029 0.095", "H 0.939 4.244 1.632", "H -1.245 3.830 0.676", "H -0.242 2.228 2.258", "H -3.585 -2.237 -0.868", "H 3.091 -1.220 0.047", "H -0.109 -1.721 -1.253", "H 0.986 3.029 -0.953", "H -0.613 -2.134 1.940", "H -2.375 -1.363 2.618", "H 2.948 0.063 -1.480", "H -3.911 -0.816 -0.373", "H -1.748 -0.797 -1.336", "H 4.188 -0.842 -1.714"], "saddle 6": ["O -0.963 -0.328 -1.628", "Si -0.310 1.170 -1.278", "F -0.685 2.234 -2.448", "F 1.143 0.672 -1.978", "N 0.767 2.214 -0.126", "Si 0.020 3.623 0.754", "F -1.582 1.566 -0.260", "O 0.546 -2.727 1.770", "P 1.010 -1.690 0.696", "O 0.544 -2.230 -0.713", "O 0.524 -0.298 0.915", "O 2.568 -1.857 0.755", "O -2.023 -2.907 1.853", "O -3.075 -1.279 -0.155", "O 3.619 -0.185 -0.951", "H -2.407 -2.319 1.158", "H 1.097 1.513 0.563", "H 1.158 4.459 1.190", "H -0.835 4.353 -0.198", "H -0.717 3.088 1.911", "H -3.700 -1.793 -0.691", "H 3.048 -1.238 0.106", "H -0.042 -1.558 -1.191", "H 1.614 2.507 -0.631", "H -0.473 -2.807 1.841", "H -2.395 -2.589 2.691", "H 2.822 0.157 -1.405", "H -3.615 -0.580 0.249", "H -1.799 -0.556 -1.152", "H 4.142 -0.614 -1.646"], "intermediate 6": ["O -0.245 -1.661 0.563", "Si -0.608 -0.492 -0.781", "F -1.095 -1.790 -1.712", "F -0.848 0.598 -2.058", "N 1.202 -0.775 -1.420", "Si 2.567 0.181 -0.703", "F -2.186 -0.244 -0.207", "O 0.035 0.780 0.251", "P -0.392 1.972 1.138", "O 0.206 3.279 0.516", "O 0.036 1.836 2.555", "O -1.969 2.110 0.981", "O -0.167 3.269 -2.056", "O 0.232 -0.862 2.974", "O -1.494 -3.943 0.740", "H -0.081 -1.332 1.515", "H 1.189 -0.628 -2.438", "H 2.625 -0.092 0.742", "H 3.789 -0.332 -1.365", "H 2.371 1.600 -1.041", "H -0.389 2.322 -2.183", "H 1.408 -1.777 -1.316", "H 0.083 3.346 -0.493", "H -2.419 -3.878 0.450", "H 0.657 3.406 -2.549", "H -2.374 1.299 0.598", "H -0.458 -1.151 3.591", "H 0.167 0.126 2.949", "H -0.739 -2.541 0.591", "H -1.104 -4.626 0.170"], "saddle 7": ["O -2.043 -0.163 0.257", "Si -1.042 -1.475 0.445", "F -1.747 -2.511 1.485", "F -1.630 -2.144 -0.960", "N 0.553 -2.454 0.087", "Si 1.712 -2.828 1.437", "F -0.107 -0.668 1.612", "O 0.715 2.294 -0.439", "P 0.675 1.310 -1.668", "O 2.016 1.533 -2.488", "O 0.581 -0.121 -1.296", "O -0.461 1.853 -2.582", "O -2.735 0.842 -2.110", "O 1.798 1.343 1.675", "O -1.607 2.306 1.289", "H -1.856 0.655 0.780", "H 2.220 2.455 -2.723", "H 0.930 -3.222 2.621", "H 2.535 -1.627 1.662", "H 2.539 -3.954 0.951", "H 2.683 0.966 1.548", "H 1.206 0.571 1.778", "H -1.239 2.388 2.182", "H 1.030 -1.868 -0.620", "H -2.564 0.417 -1.223", "H -3.424 1.507 -1.952", "H 1.234 1.944 0.374", "H -1.414 1.477 -2.400", "H 0.296 -3.313 -0.416", "H -0.854 2.487 0.693"], "saddle 8": ["O -2.440 0.061 0.237", "Si -2.024 -0.985 -0.943", "F -2.742 -2.307 -0.300", "F -2.902 -0.850 -2.283", "N -0.431 -1.612 -1.107", "Si 0.008 -3.299 -0.838", "F -1.779 2.733 0.616", "O 2.722 1.603 1.357", "P 1.278 1.087 1.120", "O 1.425 -0.383 0.578", "O 0.692 1.046 2.559", "O 0.474 1.931 0.164", "O -0.972 0.836 -1.942", "O 4.172 2.112 -0.699", "O -1.515 -0.195 2.840", "H -1.924 -0.203 1.943", "H 0.094 -1.181 -1.872", "H -0.219 -3.635 0.585", "H -0.762 -4.233 -1.694", "H 1.448 -3.407 -1.164", "H -2.270 1.022 0.178", "H 3.282 1.801 0.522", "H -1.373 -1.128 3.067", "H 4.257 1.334 -1.275", "H -1.571 1.532 -2.254", "H -0.350 1.279 -1.319", "H 3.770 2.794 -1.261", "H -0.825 2.462 0.478", "H 0.675 -0.749 0.022", "H -0.198 0.534 2.683"], "saddle 9": ["O -1.548 -0.853 0.782", "Si -0.836 -1.531 -0.525", "F -1.284 -3.081 -0.057", "F -1.674 -1.670 -1.915", "N 0.900 -1.964 -0.448", "Si 1.426 -3.668 -0.307", "F -1.452 1.683 1.706", "O 3.263 1.266 2.061", "P 1.853 0.786 1.505", "O 1.816 -0.749 1.554", "O 0.931 1.394 2.628", "O 1.531 1.340 0.148", "O -0.266 0.124 -1.226", "O -2.087 1.851 -2.145", "O -1.605 3.302 0.012", "H -2.320 3.933 0.200", "H 1.434 -1.494 -1.189", "H 1.081 -4.161 1.040", "H 0.828 -4.508 -1.365", "H 2.898 -3.635 -0.472", "H -1.487 0.108 0.969", "H 4.029 0.850 1.628", "H -1.542 2.509 0.867", "H -2.989 1.497 -2.215", "H -0.955 0.743 -1.595", "H 0.423 0.665 -0.706", "H -1.888 2.240 -3.013", "H -0.015 1.537 2.323", "H 1.376 -1.339 0.597", "H -1.842 2.827 -0.840"], "saddle 10": ["O 0.222 0.434 -1.309", "Si 1.123 -0.900 -1.003", "F 1.966 -1.044 0.395", "F 1.431 -1.991 -2.174", "N 2.665 0.112 -1.676", "Si 2.863 1.800 -1.033", "F -0.049 2.408 2.339", "O -2.448 1.337 1.972", "P -2.490 0.087 1.016", "O -1.406 -0.911 1.498", "O -3.928 -0.519 1.284", "O -2.386 0.412 -0.437", "O 0.804 0.208 2.744", "O -2.311 -1.978 -1.937", "O -0.148 -1.894 -0.330", "H -0.730 0.438 -1.043", "H 3.517 -0.437 -1.504", "H 2.084 2.696 -1.906", "H 2.391 1.814 0.363", "H 4.306 2.115 -1.103", "H 0.395 1.484 2.513", "H -1.569 1.793 2.064", "H -0.802 -1.416 0.657", "H -4.103 -0.815 2.194", "H 1.504 -0.041 2.114", "H 0.019 -0.311 2.450", "H -2.500 -1.084 -1.577", "H -2.147 -1.842 -2.883", "H -0.866 -2.107 -0.985", "H 2.591 0.153 -2.701"]}, "run_times": ["search by a learned potential (OrbMol-v2) plus a model of solvation (30 atoms): 909 s on 32 vCPUs (AMD EPYC).", "convergence of saddles, with the descents to their ends, by B3LYP-D4 in C-PCM water, in PySCF, 14 runs (30 atoms): 299 to 1,536 s each on 16 vCPUs (AMD EPYC, Intel Xeon).", "relaxation of the lowest candidates by B3LYP-D4 in C-PCM water, in PySCF, 14 runs (30 atoms): 64 to 902 s each on 16 vCPUs (AMD EPYC, Intel Xeon).", "vibrations by B3LYP-D4 in C-PCM water, in PySCF, 22 runs (30 atoms): 685 to 1,670 s each on 32 vCPUs (AMD EPYC, Intel Xeon).", "def2-TZVPD single points in PySCF, in four functionals in SMD water, and in ωB97M-V also in C-PCM and a vacuum, 25 runs (30 atoms): 666 to 1,883 s each on 8 vCPUs (AMD EPYC, Intel Xeon).", "search by a learned potential (OrbMol-v2) plus a model of solvation, 3 runs (11 to 19 atoms): 67 to 689 s each on 16 vCPUs (AMD EPYC, Intel Xeon).", "relaxation of the lowest candidates by B3LYP-D4 in C-PCM water, in PySCF, 4 runs (2 to 11 atoms): 12 to 151 s each on 4 vCPUs (AMD EPYC).", "vibrations by B3LYP-D4 in C-PCM water, in PySCF, 4 runs (2 to 11 atoms): 7 to 187 s each on 4 vCPUs (AMD EPYC).", "relaxation of the lowest candidates by B3LYP-D4 in C-PCM water, in PySCF, 2 runs (19 atoms): 194 to 320 s each on 8 vCPUs (AMD EPYC, Intel Xeon).", "vibrations by B3LYP-D4 in C-PCM water, in PySCF, 2 runs (19 atoms): 299 to 307 s each on 16 vCPUs (AMD EPYC, Intel Xeon).", "def2-TZVPD single points in PySCF, in four functionals in SMD water, and in ωB97M-V also in C-PCM and a vacuum, 6 runs (2 to 19 atoms): 11 to 429 s each on 4 vCPUs (AMD EPYC).", "search by a learned potential (OrbMol-v2) plus a model of solvation, 3 runs (2 to 7 atoms): 11 to 93 s each on 4 vCPUs (AMD EPYC)."]}